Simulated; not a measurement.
{"formula": "FeCo2Pt6", "space_group": "C2/m", "property": "magnetocrystalline anisotropy and orbital moments", "method": {"name": "r²SCAN with spin–orbit coupling, in the projected form, by second variation, summed by tetrahedra, without the spins' canting", "program": "dft", "known_error": "On 20 ferromagnetic metals in our tests, given their measured structures and orders, it had the measured easy direction for 16 and the anisotropy constant within a factor of two for 10, but another order can reverse its sign. r²SCAN has no unique form for spins that can tilt. On 60 random magnets with small cells, in the DFT code but with smearing, older PAW data and coarser k-meshes, the spin–orbit part in its multicollinear form, which we trust less, differed from the projected form's by a median of 21%, and had the other sign for 6."}, "notes": ["The anisotropy field is 2K/M, the magnetic hardness is √(K/μ₀M²), and the bound on the energy product is for a coercivity as large as that field.", "With so heavy an element, second variation can be a third off a self-consistent result.", "The anisotropy is for 0 K, and includes the dipolar energy. We haven't tested the orbital moments against measurements.", "An element's sites are numbered as they come in the structure.", "The remaining notes are on the crystal's structure and ground state.", "r²SCAN puts the magnetic metals Cr, Fe and Co too low in energy beside many of their compounds, so one that has been made can seem unstable, most of all where that element is among its competing phases.", "r²SCAN can give a metal moments that are too large, or that the real one lacks, and can choose the wrong order."], "caution": "The crystal's structure or ground state is in some doubt; see the notes after the results.", "values": {"anisotropy_constant_MJ_per_m3": 4.08, "anisotropy_energy_meV_per_magnetic_atom": 1.1, "easy_axis": "[1 0 −0.23]", "hard_axis": "b", "direction_is_clear_of_the_k_point_error": true, "anisotropy_field_T": 12, "magnetic_hardness_parameter": 2.63, "bound_on_the_energy_product_kJ_per_m3": 148, "spin_magnetisation_T": 0.86, "orbital_moments_μB": {"spins along [1 0 −0.23]": {"Fe": 0.061, "Co": 0.062, "Pt1": 0.072, "Pt2": 0.079, "Pt3": 0.062}, "spins along [0.47 0 1]": {"Fe": 0.07, "Co": 0.058, "Pt1": 0.063, "Pt2": 0.057, "Pt3": 0.079}}}, "structure": {"cell": {"a": 8.561, "b": 3.867, "c": 8.148, "beta": 108.13}, "sites": [["Fe", "2a", 0, 0, 0], ["Co", "4i", 0.3323, 0, 0.7802], ["Pt", "4i", -0.0003, 0, 0.6793], ["Pt", "4i", 0.3333, 0, 0.4455], ["Pt", "4i", 0.3371, 0, 0.1031]], "relaxed_in": "r²SCAN", "starting_structure": "a calculated one from the Alexandria database"}, "ground_state": {"method": "r²SCAN", "program": "dft", "energy_above_hull_meV_per_atom": 43, "magnetic_order": "ferromagnetic"}, "notes_on_the_results": {"notes": ["Spin–orbit coupling is added to the collinear state by second variation. In r²SCAN the spin moments within atomic spheres are Fe 3.45, Co 2.22, Pt1 0.34, Pt2 0.27, Pt3 0.37 μB. The magnetic atoms are taken to be those of Fe and Co.", "The easiest direction is [1 0 −0.23]. Spins along [0.47 0 1] cost 1.09 meV per magnetic atom more, and along b, the hardest, 1.49. The barrier between the first two is K = 4.08 MJ/m³, to within about 0.15 from the k-points and how they are summed.", "In meV per magnetic atom, the energy along [0.47 0 1] less that along [1 0 −0.23] is made of +1.03 from spin–orbit coupling in second variation with smearing, +0.06 from removing the smearing and −0.01 from the dipolar fields between the atoms (without a sample's shape). Half the change in each element's spin–orbit energy is Fe −0.10, Co −0.07, Pt +1.05. That splits what two elements cause together equally between them, and would add up to the first part if second order were exact.", "Orbital moments are means over a site's atoms, projected on orthogonalised (Löwdin) atomic orbitals, in second variation, and positive where parallel to the atom's spin.", "The dipolar part is summed over the spin density of the run without spin–orbit coupling. It leaves out each atom's field on itself, taking an atom to be all the points that lie nearest to it.", "In its projected form, r²SCAN sees the spin density only along the direction that is being tested, so a tilt of the spins away from that direction has no exchange field. Symmetry lets the spins cant when they lie along some of these directions. The projected form leaves out the energy of that canting, which can exceed the whole anisotropy, and reverse its sign.", "The finest k-mesh has 8,100 points. The directions' energies are summed on it by tetrahedra, which have no smearing but converge more slowly with the k-mesh. The density, the spin and orbital moments and the elements' shares have a Gaussian smearing of 0.1 eV. The PAW data and the cutoff, of 627 eV, are the defaults of the DFT code.", "The remaining notes are on the crystal's structure and ground state.", "The crystal lies 43 meV per atom above another structure of this formula, one built by analogy with a form of Co₂NiPt₆, in space group Fmmm."]}, "run_times": {"this_property": ["r²SCAN single point (9 atoms, 300 k-points, spin-polarised): 47 s on 8 vCPUs (Intel Xeon).", "NumPy and SciPy, dipolar sum over the spin density: 5 s on 8 vCPUs (Intel Xeon).", "r²SCAN single point with force-theorem magnetic anisotropy, continued from the converged state, 3 runs (9 atoms, 300 k-points, spin-polarised): from 80 s to 13 min (8,100-point k-mesh for the non-self-consistent bands) on 8 vCPUs (Intel Xeon), summing to 19 min.", "Together these used 2.7 vCPU-hours."]}}